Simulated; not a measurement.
{"material": "amorphous Ta₀.₆Ti₀.₄O₂.₃ on InGaAs₂", "family": "amorphous insulators on silicon, germanium and other cubic channels", "design": {"channel": "InGaAs2", "host": "Ta", "guest": "Ti", "share": 0.4, "nitrogen": 0}, "what": "one periodic stack of amorphous Ta₀.₆Ti₀.₄O₂.₃ and InGaAs₂(001), with two interfaces", "formula": "Ga24In24Ta24Ti16As40O104", "method": "A stack is periodic, with two abrupt interfaces on InGaAs₂(001), and has no native oxide, interlayer, hydrogen or fixed charge. Both of the channel's faces end in Ga and In. The insulator has just enough extra anions to take the electrons of the faces' cut bonds. The channel is an unstrained, ordered cell of eight atoms, and not a random alloy. The insulator was melted and quenched between the faces by the learned potential PET-MAD, with every mass set to 25 u, under restraints that keep the channel whole, its back bonds free of anions, the anions apart and the film unpolarised. Then r²SCAN relaxed it for up to about eight steps at one k-point, with the channel's inner planes held, and lined up the two sides by the potentials at their atoms. The insulator's edges are medians over 6 cells of the glass alone, which PET-MAD quenched and r²SCAN relaxed. They are from PBE0 with 1/ε∞ of exact exchange, in one snapshot of PET-MAD's zero-point and 300 K vibrations. The channel's edges are HSE06's at r²SCAN's lattice, with the valence edge raised as spin–orbit coupling raises r²SCAN's. The code is our DFT code, but for the channel's lattice and spin–orbit shift and the glass's ε∞, which are VASP's.", "check_against_measurements": {"summary": "This method failed its check, against internal photoemission from one group on 12 channels and photoemission from seven groups on silicon. Between channels, a change in the insulator's conduction edge over the channel's valence edge was 0.68 eV off (root mean square), where 0.5 was allowed and predicting no change gives 0.70. A change of insulator was 0.69 eV off for electrons, against 0.64, and 0.87 for holes, against 0.92. Without silica, both were about twice as far off as predicting no change. Against internal photoemission, the conduction edges of insulators other than silica lay 0.5 eV too low on silicon, on average, and 0.5 eV too high on germanium. Barriers for holes were 0.7 eV too high on average, and Al₂O₃'s and HfO₂'s on silicon 0.9 to 2.3 eV too high. Nine of the alloy channels weren't compared, SiGe among them. The channel's gap, which the barrier for electrons subtracts, is unchecked, as are the density, the permittivity and the bonds.", "properties": {}}, "caveats": ["The potential feels no long-range field, and it sets where the ions near the interface end up, and so the interface's dipole. Melting eight pairs again in r²SCAN moved their mean barriers by up to 0.7 eV, and the standard errors leave that out.", "A stack has a gap if r²SCAN gives it over 0.3 eV at its one k-point. The others are averaged in, and the mean is unsound if they are the majority.", "By our own rule, a cell is partly crystallised if its cations' strongest Bragg peak is over half a perfect crystal's. Glassy ones have 0.15 to 0.4 of it, and some lie between.", "The hybrid's gaps of these glasses can miss those of real films by about 2 eV either way. Silica's is 9.9 eV against a measured 8.9 (Afanas'ev and Stesmans, 2000)."], "this_stack": {"electron_barrier_ev": 1.464, "hole_barrier_ev": 3.318, "r2scan_gap_at_one_k_point_ev": 1.254}, "mean_of_all_stacks": {"electron_barrier_ev": 1.822, "hole_barrier_ev": 2.96, "percent_with_a_gap": 100.0}, "partly_crystallised": false, "strongest_bragg_peak_of_the_cations": 0.188, "mean_atom_of_the_channel_faces": {"bonds_to_insulator_anions": 2.25, "bonds_to_insulator_cations": 0.0, "bonds_along_the_face": 0.0, "share_with_under_four_bonds": 0.0}, "largest_force_left_ev_angstrom": 0.068, "quench_ps": 13.8, "structure_from_learned_potential": {"lattice_angstrom": [[11.782, 0.0, 0.0], [0.0, 11.782, 0.0], [0.0, 0.0, 32.156]], "sites_fractional": [["Ga", 0.9801, 0.9919, 0.4548], ["In", 0.2771, 0.3002, 0.4665], ["Ga", 0.9714, 0.4958, 0.4535], ["In", 0.2799, 0.7813, 0.4615], ["Ga", 0.5001, 0.9978, 0.4367], ["In", 0.7585, 0.2839, 0.4614], ["Ga", 0.523, 0.4664, 0.4676], ["In", 0.7253, 0.7392, 0.4703], ["As", 0.1128, 0.3763, 0.4157], ["As", 0.3727, 0.1432, 0.4121], ["As", 0.1119, 0.8695, 0.4138], ["As", 0.3953, 0.6263, 0.4186], ["As", 0.6149, 0.3697, 0.4085], ["As", 0.8881, 0.1424, 0.4134], ["As", 0.6255, 0.8597, 0.4063], ["As", 0.8705, 0.6392, 0.4126], ["Ga", 0.0059, 0.2525, 0.3665], ["In", 0.2451, 0.0, 0.3676], ["Ga", 0.9989, 0.7477, 0.3664], ["In", 0.2524, 0.5087, 0.3708], ["Ga", 0.4972, 0.2482, 0.3644], ["In", 0.7582, 0.0066, 0.3675], ["Ga", 0.4941, 0.7437, 0.366], ["In", 0.75, 0.5033, 0.3663], ["As", 0.1151, 0.125, 0.3206], ["As", 0.385, 0.375, 0.3206], ["As", 0.1151, 0.625, 0.3206], ["As", 0.385, 0.875, 0.3206], ["As", 0.6151, 0.125, 0.3206], ["As", 0.885, 0.375, 0.3206], ["As", 0.6151, 0.625, 0.3206], ["As", 0.885, 0.875, 0.3206], ["Ga", 0.0, 0.0, 0.2748], ["In", 0.25, 0.25, 0.2748], ["Ga", 0.0, 0.5, 0.2748], ["In", 0.25, 0.75, 0.2748], ["Ga", 0.5, 0.0, 0.2748], ["In", 0.75, 0.25, 0.2748], ["Ga", 0.5, 0.5, 0.2748], ["In", 0.75, 0.75, 0.2748], ["As", 0.1151, 0.375, 0.229], ["As", 0.385, 0.125, 0.229], ["As", 0.1151, 0.875, 0.229], ["As", 0.385, 0.625, 0.229], ["As", 0.6151, 0.375, 0.229], ["As", 0.885, 0.125, 0.229], ["As", 0.6151, 0.875, 0.229], ["As", 0.885, 0.625, 0.229], ["Ga", 0.0, 0.25, 0.1832], ["In", 0.25, 0.0, 0.1832], ["Ga", 0.0, 0.75, 0.1832], ["In", 0.25, 0.5, 0.1832], ["Ga", 0.5, 0.25, 0.1832], ["In", 0.75, 0.0, 0.1832], ["Ga", 0.5, 0.75, 0.1832], ["In", 0.75, 0.5, 0.1832], ["As", 0.1151, 0.125, 0.1374], ["As", 0.385, 0.375, 0.1374], ["As", 0.1151, 0.625, 0.1374], ["As", 0.385, 0.875, 0.1374], ["As", 0.6151, 0.125, 0.1374], ["As", 0.885, 0.375, 0.1374], ["As", 0.6151, 0.625, 0.1374], ["As", 0.885, 0.875, 0.1374], ["Ga", 0.0007, 0.002, 0.0923], ["In", 0.2466, 0.2529, 0.0926], ["Ga", 0.9952, 0.5091, 0.0928], ["In", 0.2517, 0.7446, 0.0914], ["Ga", 0.5034, 0.9979, 0.0939], ["In", 0.7462, 0.2536, 0.0903], ["Ga", 0.5, 0.5039, 0.0887], ["In", 0.7506, 0.7473, 0.0918], ["As", 0.1174, 0.3919, 0.0497], ["As", 0.3812, 0.1167, 0.0519], ["As", 0.1269, 0.8831, 0.0494], ["As", 0.3827, 0.6305, 0.0395], ["As", 0.6181, 0.3829, 0.0412], ["As", 0.8877, 0.1287, 0.0465], ["As", 0.6217, 0.8799, 0.0481], ["As", 0.8844, 0.6286, 0.0432], ["Ga", 0.0105, 0.2636, 0.0064], ["In", 0.2785, 0.9828, 0.9979], ["Ga", 0.9937, 0.7802, 0.0057], ["In", 0.2603, 0.481, 0.9957], ["Ga", 0.4778, 0.2538, 0.0087], ["In", 0.7576, 0.9971, 0.9986], ["Ga", 0.5025, 0.7739, 0.999], ["In", 0.7844, 0.48, 0.9935], ["O", 0.4581, 0.1688, 0.8071], ["Ta", 0.4493, 0.0329, 0.8359], ["Ta", 0.1022, 0.4275, 0.8871], ["O", 0.126, 0.2195, 0.9704], ["Ta", 0.727, 0.4982, 0.5252], ["Ti", 0.3829, 0.7798, 0.8849], ["Ta", 0.8587, 0.2374, 0.8197], ["O", 0.7257, 0.504, 0.6506], ["O", 0.6778, 0.1149, 0.7146], ["O", 0.7933, 0.1945, 0.6282], ["O", 0.8658, 0.9014, 0.832], ["O", 0.3436, 0.3208, 0.9862], ["O", 0.3999, 0.7658, 0.6233], ["O", 0.6557, 0.5126, 0.7614], ["O", 0.4937, 0.6863, 0.8973], ["O", 0.6526, 0.5699, 0.5733], ["Ta", 0.5077, 0.9155, 0.5244], ["O", 0.9896, 0.0881, 0.6472], ["Ti", 0.991, 0.4854, 0.6888], ["O", 0.1948, 0.8611, 0.6061], ["O", 0.5237, 0.1184, 0.8876], ["Ti", 0.389, 0.2895, 0.7771], ["Ta", 0.8784, 0.7819, 0.678], ["Ti", 0.3372, 0.8237, 0.5749], ["O", 0.6083, 0.2913, 0.5958], ["O", 0.1315, 0.9824, 0.9603], ["Ta", 0.9083, 0.1061, 0.5972], ["Ta", 0.3978, 0.6853, 0.6731], ["Ta", 0.2628, 0.2439, 0.9386], ["O", 0.1534, 0.4507, 0.8306], ["O", 0.4256, 0.8978, 0.9738], ["O", 0.4052, 0.9325, 0.7917], ["O", 0.3547, 0.5307, 0.6685], ["O", 0.8363, 0.9487, 0.4773], ["O", 0.4108, 0.7549, 0.7265], ["O", 0.9853, 0.7975, 0.5069], ["Ta", 0.1851, 0.5, 0.7752], ["O", 0.2092, 0.243, 0.523], ["O", 0.6427, 0.3301, 0.6786], ["O", 0.6099, 0.3176, 0.8561], ["O", 0.9793, 0.5238, 0.5693], ["O", 0.596, 0.0363, 0.5601], ["Ta", 0.116, 0.7217, 0.6315], ["O", 0.4482, 0.2363, 0.727], ["O", 0.9842, 0.857, 0.9037], ["O", 0.8231, 0.6389, 0.5174], ["O", 0.45, 0.7697, 0.5397], ["O", 0.6391, 0.981, 0.9501], ["O", 0.2016, 0.112, 0.6087], ["Ti", 0.0674, 0.947, 0.7368], ["O", 0.6334, 0.5487, 0.857], ["O", 0.5093, 0.1253, 0.6439], ["O", 0.9099, 0.9048, 0.9799], ["Ti", 0.5313, 0.1563, 0.5874], ["Ta", 0.7373, 0.3447, 0.6239], ["O", 0.5376, 0.4394, 0.9308], ["O", 0.7544, 0.5506, 0.9359], ["O", 0.229, 0.8148, 0.5261], ["O", 0.3515, 0.7509, 0.8315], ["O", 0.2528, 0.639, 0.7732], ["Ti", 0.7331, 0.5332, 0.7129], ["Ta", 0.0824, 0.8813, 0.5394], ["O", 0.0152, 0.2367, 0.8163], ["Ta", 0.6311, 0.4415, 0.8158], ["O", 0.4098, 0.9105, 0.4758], ["Ti", 0.8556, 0.2672, 0.9259], ["O", 0.1984, 0.4236, 0.9354], ["O", 0.6291, 0.5845, 0.4852], ["O", 0.065, 0.7148, 0.9619], ["O", 0.1373, 0.3591, 0.5951], ["Ta", 0.7373, 0.0181, 0.5152], ["O", 0.4021, 0.1888, 0.5632], ["O", 0.5589, 0.6552, 0.6638], ["O", 0.3954, 0.9597, 0.5674], ["O", 0.2888, 0.4028, 0.7527], ["O", 0.3895, 0.2951, 0.904], ["O", 0.6058, 0.9736, 0.8306], ["O", 0.7108, 0.2916, 0.9317], ["O", 0.6585, 0.8505, 0.5192], ["O", 0.2856, 0.0603, 0.8505], ["O", 0.2521, 0.7517, 0.9143], ["O", 0.0744, 0.001, 0.5011], ["O", 0.9598, 0.3672, 0.8955], ["O", 0.3381, 0.3404, 0.6154], ["O", 0.7871, 0.1177, 0.7912], ["O", 0.0841, 0.0152, 0.8025], ["Ta", 0.5499, 0.2765, 0.9078], ["O", 0.8114, 0.0047, 0.5681], ["Ta", 0.6034, 0.5783, 0.9205], ["O", 0.1039, 0.7861, 0.8462], ["O", 0.2466, 0.2296, 0.798], ["O", 0.5871, 0.0333, 0.4842], ["Ti", 0.1014, 0.7286, 0.908], ["O", 0.7891, 0.7295, 0.6299], ["O", 0.9977, 0.6311, 0.6656], ["O", 0.0107, 0.8417, 0.6478], ["O", 0.0576, 0.5752, 0.4919], ["O", 0.8312, 0.1913, 0.872], ["O", 0.8496, 0.4289, 0.4856], ["O", 0.0713, 0.581, 0.893], ["Ta", 0.2504, 0.2369, 0.5777], ["O", 0.9652, 0.2279, 0.5687], ["Ti", 0.9778, 0.6447, 0.5307], ["O", 0.1703, 0.2544, 0.8837], ["O", 0.8029, 0.9229, 0.6767], ["Ti", 0.1145, 0.9982, 0.6355], ["O", 0.5343, 0.181, 0.9619], ["O", 0.1483, 0.9842, 0.6907], ["O", 0.8, 0.3959, 0.5725], ["O", 0.0499, 0.0482, 0.88], ["Ti", 0.672, 0.6327, 0.6241], ["O", 0.7843, 0.3752, 0.8095], ["O", 0.9716, 0.8306, 0.7271], ["Ta", 0.24, 0.4539, 0.6354], ["O", 0.6327, 0.3812, 0.5067], ["O", 0.1967, 0.587, 0.6078], ["O", 0.1325, 0.4208, 0.6756], ["O", 0.4811, 0.3993, 0.7983], ["O", 0.9461, 0.0536, 0.7346], ["O", 0.8574, 0.45, 0.7169], ["O", 0.3285, 0.101, 0.9477], ["Ti", 0.5013, 0.0229, 0.9367], ["Ta", 0.0197, 0.915, 0.8442], ["Ta", 0.9954, 0.9933, 0.9371], ["Ti", 0.9756, 0.3846, 0.5877], ["O", 0.4396, 0.9278, 0.8891], ["O", 0.923, 0.3901, 0.6411], ["O", 0.0246, 0.9846, 0.5822], ["O", 0.0469, 0.7329, 0.5752], ["O", 0.7687, 0.1688, 0.5092], ["O", 0.8979, 0.3438, 0.9773], ["O", 0.1913, 0.8636, 0.7614], ["O", 0.2294, 0.7223, 0.6728], ["O", 0.9, 0.1227, 0.9466], ["O", 0.5807, 0.665, 0.9704], ["O", 0.0557, 0.5066, 0.7427], ["O", 0.7393, 0.9153, 0.7573], ["Ta", 0.1599, 0.1496, 0.8348], ["Ti", 0.8033, 0.0175, 0.7215], ["Ta", 0.3242, 0.796, 0.7752], ["O", 0.7918, 0.6744, 0.7116], ["Ti", 0.7414, 0.9727, 0.808], ["Ta", 0.5647, 0.1997, 0.6909], ["O", 0.3884, 0.4186, 0.4866]]}, "structure_after_r2scan": {"lattice_angstrom": [[11.782, 0.0, 0.0], [0.0, 11.782, 0.0], [0.0, 0.0, 32.156]], "sites_fractional": [["Ga", 0.9854, 0.9886, 0.4547], ["In", 0.2818, 0.2966, 0.4661], ["Ga", 0.9753, 0.4949, 0.4512], ["In", 0.2838, 0.7803, 0.4604], ["Ga", 0.5032, 0.9981, 0.4356], ["In", 0.7661, 0.2798, 0.4587], ["Ga", 0.5296, 0.4612, 0.4685], ["In", 0.7253, 0.7357, 0.4693], ["As", 0.1169, 0.374, 0.4154], ["As", 0.3752, 0.1426, 0.4117], ["As", 0.1144, 0.8662, 0.4137], ["As", 0.3995, 0.6267, 0.4186], ["As", 0.6172, 0.3673, 0.4083], ["As", 0.8954, 0.1401, 0.4127], ["As", 0.6273, 0.859, 0.4059], ["As", 0.8718, 0.6393, 0.4121], ["Ga", 0.0082, 0.2541, 0.3656], ["In", 0.2453, 0.9996, 0.3678], ["Ga", 0.9992, 0.7476, 0.3659], ["In", 0.2546, 0.51, 0.371], ["Ga", 0.4982, 0.2489, 0.3641], ["In", 0.7595, 0.0074, 0.3678], ["Ga", 0.4945, 0.7443, 0.3655], ["In", 0.7501, 0.5034, 0.3664], ["As", 0.1151, 0.125, 0.3206], ["As", 0.385, 0.375, 0.3206], ["As", 0.1151, 0.625, 0.3206], ["As", 0.385, 0.875, 0.3206], ["As", 0.6151, 0.125, 0.3206], ["As", 0.885, 0.375, 0.3206], ["As", 0.6151, 0.625, 0.3206], ["As", 0.885, 0.875, 0.3206], ["Ga", 0.0, 0.0, 0.2748], ["In", 0.25, 0.25, 0.2748], ["Ga", 0.0, 0.5, 0.2748], ["In", 0.25, 0.75, 0.2748], ["Ga", 0.5, 0.0, 0.2748], ["In", 0.75, 0.25, 0.2748], ["Ga", 0.5, 0.5, 0.2748], ["In", 0.75, 0.75, 0.2748], ["As", 0.1151, 0.375, 0.229], ["As", 0.385, 0.125, 0.229], ["As", 0.1151, 0.875, 0.229], ["As", 0.385, 0.625, 0.229], ["As", 0.6151, 0.375, 0.229], ["As", 0.885, 0.125, 0.229], ["As", 0.6151, 0.875, 0.229], ["As", 0.885, 0.625, 0.229], ["Ga", 0.0, 0.25, 0.1832], ["In", 0.25, 0.0, 0.1832], ["Ga", 0.0, 0.75, 0.1832], ["In", 0.25, 0.5, 0.1832], ["Ga", 0.5, 0.25, 0.1832], ["In", 0.75, 0.0, 0.1832], ["Ga", 0.5, 0.75, 0.1832], ["In", 0.75, 0.5, 0.1832], ["As", 0.1151, 0.125, 0.1374], ["As", 0.385, 0.375, 0.1374], ["As", 0.1151, 0.625, 0.1374], ["As", 0.385, 0.875, 0.1374], ["As", 0.6151, 0.125, 0.1374], ["As", 0.885, 0.375, 0.1374], ["As", 0.6151, 0.625, 0.1374], ["As", 0.885, 0.875, 0.1374], ["Ga", 0.0018, 0.9995, 0.0924], ["In", 0.2477, 0.2514, 0.0927], ["Ga", 0.9965, 0.5062, 0.0926], ["In", 0.2538, 0.7419, 0.0915], ["Ga", 0.5053, 0.9954, 0.0939], ["In", 0.7477, 0.2511, 0.0903], ["Ga", 0.5017, 0.5008, 0.0885], ["In", 0.7527, 0.7443, 0.0917], ["As", 0.1149, 0.3851, 0.0485], ["As", 0.3794, 0.1115, 0.0519], ["As", 0.1243, 0.8766, 0.0493], ["As", 0.3804, 0.6218, 0.0389], ["As", 0.6176, 0.3766, 0.04], ["As", 0.8863, 0.122, 0.0457], ["As", 0.6208, 0.8739, 0.0475], ["As", 0.8815, 0.619, 0.0426], ["Ga", 0.0102, 0.2534, 0.0052], ["In", 0.2773, 0.9753, 0.9988], ["Ga", 0.9925, 0.7674, 0.0063], ["In", 0.2557, 0.4721, 0.9941], ["Ga", 0.4755, 0.2465, 0.0083], ["In", 0.7588, 0.9875, 0.9979], ["Ga", 0.5011, 0.7628, 0.9999], ["In", 0.7851, 0.467, 0.9917], ["O", 0.4576, 0.153, 0.8079], ["Ta", 0.4504, 0.0178, 0.8378], ["Ta", 0.0938, 0.4098, 0.8853], ["O", 0.1236, 0.2054, 0.969], ["Ta", 0.7371, 0.4919, 0.5246], ["Ti", 0.378, 0.7639, 0.8862], ["Ta", 0.8614, 0.2225, 0.8245], ["O", 0.7321, 0.494, 0.6522], ["O", 0.6825, 0.0985, 0.7139], ["O", 0.7996, 0.1897, 0.6274], ["O", 0.8645, 0.8847, 0.8337], ["O", 0.341, 0.3127, 0.9841], ["O", 0.4055, 0.7702, 0.6233], ["O", 0.6631, 0.4884, 0.7614], ["O", 0.4869, 0.6652, 0.8947], ["O", 0.665, 0.5631, 0.5741], ["Ta", 0.5101, 0.9162, 0.5232], ["O", 0.9927, 0.0792, 0.6475], ["Ti", 0.0012, 0.475, 0.6887], ["O", 0.1964, 0.8548, 0.6043], ["O", 0.5197, 0.1045, 0.8883], ["Ti", 0.3905, 0.2717, 0.7775], ["Ta", 0.888, 0.7654, 0.6799], ["Ti", 0.3426, 0.8207, 0.574], ["O", 0.6133, 0.2923, 0.5953], ["O", 0.1333, 0.9648, 0.9599], ["Ta", 0.9136, 0.0998, 0.5966], ["Ta", 0.4041, 0.6832, 0.6718], ["Ta", 0.2606, 0.2321, 0.9379], ["O", 0.1543, 0.4407, 0.8309], ["O", 0.4245, 0.8878, 0.974], ["O", 0.4155, 0.9191, 0.7915], ["O", 0.3613, 0.5278, 0.6674], ["O", 0.8402, 0.9484, 0.4763], ["O", 0.4206, 0.7494, 0.7252], ["O", 0.9888, 0.7953, 0.5066], ["Ta", 0.1916, 0.4908, 0.7758], ["O", 0.2165, 0.2369, 0.5231], ["O", 0.6523, 0.3172, 0.6793], ["O", 0.6087, 0.2991, 0.8564], ["O", 0.9856, 0.513, 0.5647], ["O", 0.5991, 0.0359, 0.5589], ["Ta", 0.1211, 0.713, 0.63], ["O", 0.4536, 0.2234, 0.7275], ["O", 0.9868, 0.8394, 0.9046], ["O", 0.8277, 0.6351, 0.5162], ["O", 0.453, 0.769, 0.538], ["O", 0.6385, 0.9701, 0.9493], ["O", 0.2064, 0.1036, 0.6091], ["Ti", 0.073, 0.9337, 0.7384], ["O", 0.633, 0.5334, 0.8569], ["O", 0.5171, 0.121, 0.6431], ["O", 0.9093, 0.8906, 0.9796], ["Ti", 0.5378, 0.1561, 0.587], ["Ta", 0.7437, 0.339, 0.6237], ["O", 0.5361, 0.4248, 0.9317], ["O", 0.7525, 0.5384, 0.9343], ["O", 0.234, 0.8116, 0.5247], ["O", 0.3449, 0.7442, 0.8327], ["O", 0.2711, 0.6236, 0.7725], ["Ti", 0.7466, 0.5097, 0.7147], ["Ta", 0.0877, 0.8767, 0.5393], ["O", 0.0163, 0.2133, 0.8161], ["Ta", 0.6325, 0.4228, 0.8171], ["O", 0.4131, 0.9105, 0.4744], ["Ti", 0.8529, 0.2482, 0.9253], ["O", 0.1912, 0.4096, 0.9329], ["O", 0.6356, 0.5796, 0.4852], ["O", 0.0616, 0.6959, 0.9628], ["O", 0.1442, 0.3522, 0.5946], ["Ta", 0.7407, 0.0169, 0.514], ["O", 0.4086, 0.1849, 0.5623], ["O", 0.5628, 0.652, 0.6601], ["O", 0.3973, 0.9578, 0.566], ["O", 0.2867, 0.3858, 0.7539], ["O", 0.3874, 0.2828, 0.9022], ["O", 0.6089, 0.9618, 0.833], ["O", 0.7097, 0.2769, 0.9319], ["O", 0.6604, 0.8502, 0.5181], ["O", 0.2869, 0.0411, 0.8505], ["O", 0.246, 0.7275, 0.9137], ["O", 0.0792, 0.997, 0.5014], ["O", 0.9506, 0.3394, 0.8874], ["O", 0.3442, 0.333, 0.6152], ["O", 0.7927, 0.1085, 0.7916], ["O", 0.0863, 0.9925, 0.803], ["Ta", 0.5459, 0.2628, 0.9087], ["O", 0.8143, 0.0033, 0.5671], ["Ta", 0.6007, 0.5642, 0.9205], ["O", 0.0956, 0.7595, 0.8459], ["O", 0.2463, 0.2072, 0.7971], ["O", 0.5896, 0.0339, 0.4832], ["Ti", 0.0943, 0.7061, 0.9087], ["O", 0.8012, 0.7181, 0.6307], ["O", 0.0061, 0.6201, 0.6644], ["O", 0.0147, 0.831, 0.6479], ["O", 0.0624, 0.5776, 0.4884], ["O", 0.8242, 0.1587, 0.8739], ["O", 0.8554, 0.4247, 0.4839], ["O", 0.0526, 0.5594, 0.8934], ["Ta", 0.2553, 0.229, 0.5779], ["O", 0.9726, 0.2195, 0.5676], ["Ti", 0.9831, 0.6414, 0.5286], ["O", 0.1691, 0.2378, 0.8825], ["O", 0.807, 0.9028, 0.6804], ["Ti", 0.1171, 0.9903, 0.6362], ["O", 0.5318, 0.1699, 0.962], ["O", 0.1504, 0.9728, 0.6914], ["O", 0.8069, 0.3872, 0.5719], ["O", 0.0509, 0.0289, 0.88], ["Ti", 0.6821, 0.6239, 0.6248], ["O", 0.7866, 0.3591, 0.8121], ["O", 0.9823, 0.8135, 0.7286], ["Ta", 0.2478, 0.4467, 0.6357], ["O", 0.6378, 0.3792, 0.5068], ["O", 0.2011, 0.577, 0.6069], ["O", 0.1404, 0.409, 0.6755], ["O", 0.4821, 0.3827, 0.798], ["O", 0.9509, 0.0371, 0.7349], ["O", 0.8703, 0.4258, 0.7166], ["O", 0.3264, 0.0899, 0.9468], ["Ti", 0.499, 0.0073, 0.9377], ["Ta", 0.0186, 0.893, 0.8453], ["Ta", 0.9968, 0.9781, 0.9377], ["Ti", 0.9837, 0.3772, 0.586], ["O", 0.44, 0.9106, 0.89], ["O", 0.9327, 0.3877, 0.6395], ["O", 0.027, 0.977, 0.5826], ["O", 0.0533, 0.7244, 0.5738], ["O", 0.773, 0.1667, 0.5074], ["O", 0.9021, 0.3341, 0.9734], ["O", 0.202, 0.8495, 0.7603], ["O", 0.2357, 0.7165, 0.6706], ["O", 0.8999, 0.1069, 0.948], ["O", 0.5759, 0.656, 0.9683], ["O", 0.0656, 0.5057, 0.7419], ["O", 0.7415, 0.9042, 0.761], ["Ta", 0.1598, 0.1304, 0.8348], ["Ti", 0.8064, 0.0014, 0.7241], ["Ta", 0.3339, 0.7846, 0.7752], ["O", 0.8059, 0.6513, 0.7125], ["Ti", 0.7447, 0.9659, 0.8113], ["Ta", 0.5716, 0.1882, 0.6915], ["O", 0.3925, 0.4156, 0.4859]]}, "definitions": "The barrier for holes is the channel's valence edge less the insulator's, and that for electrons is the insulator's conduction edge less the channel's. By our own rule, the glass's valence edge passes over one filled level for every 20 anions, which in oxides usually puts it 0.2 to 0.7 eV under the highest, and with nitrogen can put it further. Its conduction edge passes over up to as many empty levels that are spread over fewer than ten atoms.", "run_times": ["r²SCAN and HSE06 on the channel's crystal in our DFT code (8 atoms): 279 s on 16 vCPUs (AMD EPYC).", "melt, quench and vibrations of the glass with PET-MAD, 6 runs (99 atoms): 1,526 to 2,087 s each on 4 vCPUs (AMD EPYC).", "r²SCAN relaxation of the glass in our DFT code, 6 runs (99 atoms): 142 to 1,364 s each on 16 vCPUs (AMD EPYC, Intel Xeon).", "levels of the glass in our DFT code, once with HSE06 and twice with dielectric-dependent PBE0, 6 runs (99 atoms): 264 to 452 s each on 16 vCPUs (AMD EPYC, Intel Xeon).", "melt and quench of the insulator on the channel with PET-MAD, 10 runs (232 atoms): 545 to 1,376 s each on 16 vCPUs (AMD EPYC, Intel Xeon).", "r²SCAN relaxation of the stack in our DFT code, 10 runs (232 atoms): 295 to 600 s each on 16 vCPUs (AMD EPYC, Intel Xeon)."]}